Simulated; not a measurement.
{"formula": "K3ScTe3", "space_group": "C2/m", "property": "relaxed structure and formation energy", "method": {"name": "r²SCAN+rVV10", "program": "dft"}, "notes": ["A learned potential took the relaxation's first steps, and DFT finished it. No distortion of lower symmetry was looked for, except any that an order of spins or orbitals brings, so the crystal may be unstable against one.", "The values with spin–orbit coupling rest on a further run, with no atom moved. All the others leave it out.", "The hull is built from a list of measured and predicted phases of these elements, in the same method. Most of those were relaxed by a learned potential and then loosely by DFT, which in a few left the potential's cell as it was.", "In our tests the cohesive energies of 22 transition metals missed by 0.4 eV per atom on average, and a compound carries its elements' errors in proportion.", "A label such as K1 counts that element's sites, in the structure's order.", "The formation energy is relative to bcc K, hcp Sc (ferromagnetic in r²SCAN+rVV10, unlike the real metal; the moments lower that metal by about 40 meV per Sc atom) and trigonal Te.", "Our list of phases has no other structure of this formula, so none was compared.", "The gap in r²SCAN+rVV10 is typically 20 to 30% too narrow, by our tests."], "values": {"formation_energy_eV_per_atom": -1.327, "energy_above_hull_meV_per_atom": 38, "cohesive_energy_eV_per_atom": 3.4, "band_gap_eV": 2.01, "gap_is_direct": true, "least_direct_gap_eV": 2.01, "density_g_per_cm3": 3.16, "volume_Å3_per_atom": 40.94, "magnetic_order": "none", "formation_energy_with_spin_orbit_eV_per_atom": -1.321, "band_gap_with_spin_orbit_eV": 1.92, "least_direct_gap_with_spin_orbit_eV": 1.94, "dimensions_of_bonding": 3, "is_polar": false, "nearest_neighbours_Å": {"Sc–Te": 2.72, "K–K": 3.29, "K–Te": 3.32}, "neighbours": {"K1": "6 Te (2 at 3.44, 2 at 3.62 and 2 at 3.74 Å) [KTe₆ octahedron, angles 75 to 100°]", "K2": "6 Te (2 at 3.56, 2 at 3.65 and 2 at 4.09 Å) and 2 Sc at 4.00 Å", "K3": "1 K at 3.29 Å and 5 Te (1 at 3.32, 2 at 3.59 and 2 at 3.73 Å)", "Sc": "4 Te (2 at 2.72, 1 at 2.81 and 1 at 2.82 Å) [ScTe₄ tetrahedron, angles 95 to 115°]", "Te1": "2 Sc at 2.81 and 2.82 Å (85° apart) and 5 K (1 at 3.32, 2 at 3.62 and 2 at 4.09 Å)", "Te2": "1 Sc at 2.72 Å and 6 K at 3.44 to 3.74 Å"}, "shortest_distances_of_other_pairs_Å": {"Sc–Sc": 3.79}, "lowest_mixture_of_other_formulas": [{"formula": "KScTe2", "space_group": "R-3m", "share_of_atoms": 0.571, "formation_energy_eV_per_atom": -1.485, "structure_is_by_analogy": true}, {"formula": "K2Te", "space_group": "Fm-3m", "share_of_atoms": 0.429, "formation_energy_eV_per_atom": -1.205, "structure_is_from": "the Materials Project"}], "energy_above_that_mixture_meV_per_atom": 38}, "structure": {"cell": {"a": 9.55, "b": 14.431, "c": 8.451, "beta": 100.15}, "sites": [["K", "4g", 0, 0.1726, 0], ["K", "4h", 0, 0.2438, 0.5], ["K", "4i", 0.3963, 0, 0.1363], ["Sc", "4i", 0.1749, 0, 0.646], ["Te", "4i", 0.109, 0, 0.3074], ["Te", "8j", 0.1941, 0.3445, 0.2199]], "relaxed_in": "r²SCAN+rVV10", "before_relaxation": {"source": "a calculated one from the Alexandria database", "space_group": "C2/m", "cell": {"a": 9.65, "b": 14.779, "c": 8.557, "beta": 100.71}, "sites": [["K", "4g", 0, 0.1746, 0], ["K", "4h", 0, 0.2428, 0.5], ["K", "4i", 0.3939, 0, 0.1382], ["Sc", "4i", 0.1751, 0, 0.646], ["Te", "4i", 0.1071, 0, 0.3086], ["Te", "8j", 0.1922, 0.3472, 0.2218]]}}, "notes_on_the_results": {"notes": ["Through its 4 Te, Sc shares an edge with 1 Sc. That count leaves out K.", "The relaxed crystal is itself among the listed phases, one from Alexandria.", "No moments survive from a start with parallel spins.", "The band gap is direct, at the zone-boundary point k = (0, 1, 0.5). Here k is in the reciprocal axes of the conventional cell."], "on_the_method": {"known_error": "On compounds with a large volume per atom in our tests, it missed measured formation enthalpies by 0.06 eV per atom and volumes by 1.7% on average. Its competing phases and elements may have used any of our builds. Put on one zero, their energies agreed within 0.13 meV per atom in nine of ten, but about one magnetic run in fifty ended in another state."}}, "run_times": {"relaxation_and_ground_state": ["The learned potential PET-MAD, first guess at the structure, which DFT may not use (14 atoms): 9 s on 4 vCPUs (Intel Xeon).", "r²SCAN+rVV10 single point, 2 runs (14 atoms): 7 s (12 k-points) and 25 s (16 k-points, spin-polarised) on 4 vCPUs (Intel Xeon).", "r²SCAN+rVV10 relaxation, 2 runs (14 atoms): 7 s (16 k-points, 6 steps) and 8 s (80 k-points, 2 steps) on 16 vCPUs (AMD EPYC).", "r²SCAN+rVV10 single point with band energies, 2 runs (14 atoms, 16 k-points): 8 s (bands at 5 k-points) and 25 s (bands at 49 k-points) on 4 vCPUs (AMD EPYC 9R45).", "r²SCAN+rVV10+SOC single point with band energies (14 atoms, 12 k-points, bands at 9 k-points): 13 s on 16 vCPUs (AMD EPYC).", "Together these used 12 vCPU-minutes."]}}